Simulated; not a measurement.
{"material": "amorphous B₆₉H₂₅Si₆ at 1.876 g/cm³", "family": "covalent amorphous films", "design": {"base": "B", "second": "H", "second_percent": 25, "third": "Si", "third_percent": 6, "fourth": null, "fourth_percent": 0, "packing": 87}, "nominal_atomic_percent": {"B": 69.0, "H": 25.0, "Si": 6.0}, "method": "One cell of this glass, which learned potentials quenched from the melt and DFT then relaxed. One cell's values scatter about the glass's. Springs hindered gas molecules from forming while it was hot, and where there is Si they also hinder any O from bonding to C or H. The density is an input. So fast a quench leaves far more dangling bonds than a real film has, and the composition may really crystallise or unmix. VASP then calculated the cells in r²SCAN+rVV10 at one k-point, without spin. A cell counts as relaxed if no force is over 0.15 eV/Å. A learned potential proposes how the ions follow a strain or a field, and directions in which it slides are pinned. That can leave one cell's modulus a fifth too high. The moduli are Voigt's averages, an upper bound. Neighbours are counted within 0.4 Å of the sum of their covalent radii but not across four-membered rings, and their means are over the atoms other than hydrogen. The mean bond length averages each kind of bond's median, and leaves out bonds to hydrogen. The formation energy is from the elements' crystals and molecules, whose runs had their own cutoff and k-meshes, with no correction. The electrons' responses are plain r²SCAN's. The spectrum is of independent electrons on a finer mesh, with the empty bands raised by HSE06's shift. The index is at 633 nm, from ε∞ in a finite field, with that spectrum's dispersion. A defect's absorption can pull a cell's index below √ε∞.", "check_against_measurements": {"summary": "Against measurements on deposited films, at their measured densities, this method's mean error, and its root-mean-square error in a change, were: Young's modulus 15% high and 31% (9 cases, and 4 with no value); index 31% high and 76% (10 cases, and 7 with no value); dielectric constant κ 4% low and 23% (13 cases, and 1 with no value). Over amorphous materials of all sorts, they were 1% high and 2% for 50 bond lengths, and 1% high and 13% for 53 coordination numbers. The index did no better than predicting no change. No formation energy or thermal conductivity was compared.", "properties": {"Young's modulus": {"bar": "missed, with an error in a change of 31%, against a bar of 22% and 143% for predicting no change", "least_change_taken_as_resolved": "37%"}, "dielectric constant κ": {"bar": "missed, with an error in a change of 23%, against a bar of 15% and 40% for predicting no change", "least_change_taken_as_resolved": "27%"}, "mean bond length": {"bar": "missed, with an error in a change of 2.7% among films, against a bar of 2% and 22% for predicting no change", "least_change_taken_as_resolved": "4%"}, "mean coordination number": {"bar": "missed, with an error in a change of 13% (15% among films), against a bar of 10% and 69% for predicting no change", "least_change_taken_as_resolved": "17%"}}, "failed": {"refractive index": "an error in a change of 76%, against a bar of 3.5% and 18% for predicting no change"}}, "atoms_in_the_cell": {"B": 82, "H": 30, "Si": 7}, "density_g_per_cm3": 1.876, "mean_coordination": 5.865, "mean_bond_length_angstrom": 1.805, "formation_energy_ev_per_atom": 0.079, "pressure_gpa": 2.865, "failures": ["It gave no elastic constants. The learned potential, which proposes the ions' moves, kept sliding into other minima."], "structure_from_the_learned_potential": {"cubic_cell_side_angstrom": 9.951, "positions_angstrom": {"B": [[3.341, 1.292, 5.668], [2.141, 5.808, 4.62], [1.469, 0.847, 1.705], [8.889, 5.553, 8.723], [5.516, 2.762, 1.968], [9.902, 0.57, 0.939], [9.035, 7.066, 7.526], [4.071, 6.338, 7.851], [3.632, 4.797, 2.494], [1.998, 8.295, 6.999], [2.777, 0.596, 8.419], [3.71, 7.99, 7.617], [7.997, 8.891, 4.189], [4.927, 5.127, 6.852], [0.787, 9.004, 1.619], [0.457, 4.209, 6.139], [4.097, 4.761, 8.517], [2.938, 4.34, 4.087], [8.931, 9.176, 1.346], [4.106, 3.127, 2.989], [3.205, 6.463, 2.154], [0.838, 5.875, 5.609], [4.976, 6.602, 4.467], [8.462, 0.937, 2.005], [4.169, 3.698, 1.339], [2.07, 5.372, 2.911], [0.997, 9.697, 4.503], [4.434, 6.065, 9.502], [4.677, 5.446, 1.139], [2.225, 7.044, 3.454], [2.137, 9.762, 5.815], [9.146, 0.121, 4.923], [1.429, 9.853, 7.602], [3.353, 8.339, 5.918], [4.944, 6.025, 2.812], [7.585, 3.57, 6.187], [6.204, 9.949, 7.262], [9.65, 8.41, 4.536], [3.604, 7.013, 0.632], [3.817, 3.568, 7.527], [6.341, 5.536, 1.904], [9.401, 1.507, 3.738], [9.198, 5.517, 4.883], [5.525, 1.498, 7.782], [6.703, 5.004, 6.622], [9.126, 3.295, 6.885], [3.149, 5.067, 7.046], [7.705, 9.342, 2.557], [5.858, 4.11, 0.913], [4.704, 4.662, 3.967], [2.423, 8.843, 8.594], [0.997, 8.268, 3.358], [0.868, 7.021, 6.889], [9.098, 8.13, 2.825], [5.645, 0.15, 8.965], [8.941, 3.763, 5.208], [3.882, 1.917, 7.203], [6.478, 4.888, 3.666], [1.869, 9.688, 2.95], [7.572, 5.96, 7.757], [5.103, 8.92, 6.27], [3.34, 7.053, 4.849], [4.013, 7.437, 3.298], [4.022, 9.432, 8.727], [3.812, 5.375, 5.294], [1.446, 5.362, 7.106], [0.18, 4.366, 8.022], [7.825, 6.428, 6.032], [0.103, 1.85, 2.144], [5.399, 8.65, 8.049], [4.261, 1.198, 8.913], [5.752, 3.282, 3.628], [9.567, 7.112, 5.686], [3.981, 9.752, 5.177], [7.881, 0.651, 3.813], [7.935, 4.218, 7.875], [7.528, 4.9, 5.026], [1.194, 1.316, 3.401], [2.187, 1.293, 6.923], [5.087, 0.904, 6.07], [0.48, 6.128, 8.314], [6.845, 3.883, 2.322]], "H": [[0.991, 6.501, 9.446], [9.215, 2.859, 4.29], [2.356, 1.287, 1.041], [1.374, 2.131, 6.894], [4.708, 0.223, 2.256], [6.651, 9.035, 2.099], [7.359, 9.88, 7.006], [9.073, 0.47, 6.051], [6.222, 2.419, 7.95], [7.513, 3.557, 8.75], [0.064, 2.993, 1.823], [7.099, 6.334, 1.46], [6.265, 3.883, 9.79], [7.984, 3.596, 2.218], [1.104, 4.931, 2.379], [6.401, 0.175, 9.874], [5.689, 1.672, 1.571], [1.275, 3.485, 5.657], [8.718, 5.629, 9.898], [9.818, 0.844, 9.739], [4.19, 8.077, 0.742], [9.311, 2.165, 7.175], [9.343, 5.659, 3.711], [0.268, 0.031, 7.787], [7.698, 1.606, 1.41], [8.76, 8.138, 7.968], [6.998, 2.482, 6.107], [8.475, 8.647, 0.377], [8.876, 7.01, 2.506], [0.617, 3.587, 8.818]], "Si": [[6.361, 1.734, 4.702], [2.663, 2.379, 4.174], [3.893, 9.399, 3.208], [5.983, 6.843, 8.556], [3.669, 2.945, 9.577], [1.821, 7.852, 0.233], [6.53, 7.772, 5.176]]}}, "structure_relaxed_by_dft": {"cubic_cell_side_angstrom": 9.951, "positions_angstrom": {"B": [[3.303, 1.268, 5.693], [2.094, 5.756, 4.672], [1.479, 0.723, 1.576], [8.853, 5.635, 8.782], [5.526, 2.744, 1.936], [9.896, 0.42, 0.855], [9.039, 7.13, 7.56], [4.119, 6.328, 7.768], [3.591, 4.669, 2.599], [2.014, 8.328, 7.004], [2.724, 0.435, 8.675], [3.733, 8.008, 7.648], [7.947, 8.826, 4.178], [5.093, 5.227, 6.885], [0.807, 8.925, 1.578], [0.53, 4.139, 6.319], [4.106, 4.743, 8.318], [2.843, 4.249, 4.189], [8.925, 9.051, 1.329], [4.149, 2.962, 3.006], [3.171, 6.325, 2.189], [0.781, 5.799, 5.658], [4.985, 6.565, 4.496], [8.496, 0.822, 1.956], [4.102, 3.608, 1.386], [2.007, 5.277, 2.98], [0.982, 9.686, 4.456], [4.406, 6.132, 9.459], [4.544, 5.383, 1.265], [2.178, 6.976, 3.482], [2.165, 9.702, 5.781], [9.12, 0.041, 4.907], [1.545, 9.927, 7.547], [3.373, 8.284, 5.919], [4.914, 5.942, 2.861], [7.634, 3.615, 6.231], [6.171, 0.006, 7.219], [9.647, 8.337, 4.516], [3.395, 6.592, 0.621], [4.074, 3.814, 6.922], [6.283, 5.553, 1.871], [9.518, 1.153, 3.581], [9.151, 5.635, 4.878], [5.53, 1.554, 7.66], [6.783, 5.093, 6.605], [9.142, 3.314, 6.958], [3.039, 5.181, 7.092], [7.702, 9.26, 2.525], [5.761, 4.131, 0.898], [4.66, 4.56, 4.008], [2.422, 8.779, 8.614], [0.961, 8.198, 3.305], [0.833, 7.062, 6.927], [9.014, 8.048, 2.847], [5.586, 0.319, 8.853], [9.019, 3.868, 5.261], [4.113, 2.156, 6.864], [6.46, 4.877, 3.687], [1.896, 9.591, 2.879], [7.558, 6.03, 7.809], [5.095, 8.872, 6.288], [3.316, 6.993, 4.862], [3.988, 7.385, 3.272], [4.052, 9.359, 9.149], [3.763, 5.281, 5.338], [1.385, 5.384, 7.182], [0.139, 4.395, 8.137], [7.807, 6.483, 6.05], [0.141, 1.743, 2.034], [5.358, 8.764, 8.094], [4.076, 1.424, 8.6], [5.794, 3.242, 3.607], [9.558, 7.099, 5.725], [3.92, 9.723, 5.182], [7.895, 0.588, 3.778], [7.933, 4.267, 7.919], [7.56, 4.929, 5.051], [1.265, 1.246, 3.259], [2.54, 1.484, 7.362], [5.122, 0.916, 5.965], [0.441, 6.161, 8.368], [6.823, 3.911, 2.264]], "H": [[0.95, 6.485, 9.554], [9.277, 3.106, 4.349], [2.368, 1.132, 0.862], [1.799, 2.387, 7.573], [4.775, 0.225, 2.333], [6.646, 8.97, 2.056], [7.337, 9.882, 7.006], [9.08, 0.456, 6.016], [6.269, 2.441, 7.886], [7.485, 3.616, 8.796], [0.017, 2.883, 1.724], [6.972, 6.404, 1.413], [6.11, 3.928, 9.728], [7.967, 3.634, 2.117], [1.06, 4.851, 2.399], [6.286, 0.441, 9.802], [5.755, 1.664, 1.523], [1.355, 3.367, 5.954], [8.663, 5.735, 0.005], [9.789, 0.684, 9.654], [4.116, 9.077, 0.365], [9.306, 2.169, 7.239], [9.273, 5.777, 3.712], [0.397, 0.195, 7.729], [7.758, 1.545, 1.382], [8.758, 8.202, 8.005], [7.033, 2.521, 6.073], [8.451, 8.503, 0.376], [8.764, 6.948, 2.496], [0.565, 3.683, 9.004]], "Si": [[6.44, 1.72, 4.658], [2.664, 2.3, 4.149], [3.899, 9.359, 3.196], [5.997, 6.979, 8.604], [3.908, 3.171, 9.496], [1.785, 7.8, 0.21], [6.489, 7.765, 5.216]]}}, "run_times": ["melt and quenches on learned NEPs in LAMMPS, and an anneal on PET-MAD-S 1.6, 6 runs (119 to 122 atoms): 7,757 to 9,946 s each on 4 vCPUs (AMD EPYC).", "r²SCAN+rVV10 relaxation in VASP, 6 runs (119 to 122 atoms): 357 to 863 s each on 16 vCPUs (AMD EPYC, Intel Xeon).", "r²SCAN response to a field in VASP, 3 runs (119 to 122 atoms): 825 to 1,260 s each on 16 vCPUs (AMD EPYC).", "r²SCAN+rVV10 force constants in VASP, 2 runs (119 to 122 atoms): 350 to 499 s each on 16 vCPUs (AMD EPYC, Intel Xeon).", "r²SCAN+rVV10 elastic constants in VASP, 4 runs (119 to 122 atoms): 706 to 1,082 s each on 16 vCPUs (AMD EPYC, Intel Xeon).", "HSE06 levels in VASP, 4 runs (119 to 122 atoms): 48 to 148 s each on 16 vCPUs (AMD EPYC, Intel Xeon).", "r²SCAN optical spectrum in VASP, 4 runs (119 to 122 atoms): 239 to 310 s each on 16 vCPUs (AMD EPYC).", "r²SCAN+rVV10 force constants in VASP, with no result: 254 s on 16 vCPUs (Intel Xeon).", "r²SCAN+rVV10 elastic constants in VASP, with no result, 2 runs: 479 to 791 s each on 16 vCPUs (AMD EPYC).", "r²SCAN response to a field in VASP, with no result: 54 s on 16 vCPUs (Intel Xeon)."]}